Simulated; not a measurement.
{"formula": "Sc5Mg2Pd2Ga", "space_group": "P4/mbm", "property": "plasma frequency and Fermi velocity", "method": {"name": "r²SCAN", "program": "The DFT code and BoltzTraP2 26.3.1", "known_error": "In our tests on 28 metals, its plasma frequencies missed the measured ones by 13% in the median and were mostly too high, most of all in the magnets Fe and FeSn, at 1.7 and 2.6 times the measured."}, "notes": ["BoltzTraP2 interpolated the bands from 880 irreducible k-points. The sums over the Fermi surface are at 300 K, without spin–orbit coupling. The plasma frequency is Drude's, unscreened. All electrons are taken to have one mean free path λ, which isn't calculated. Correlations that make electrons heavier are left out."], "structure": {"cell": {"a": 11.255, "c": 3.365}, "sites": [["Sc", "2c", 0, 0.5, 0.5], ["Sc", "8j", 0.0653, 0.1966, 0.5], ["Mg", "4g", 0.1752, 0.6752, 0], ["Pd", "4g", 0.3693, 0.8693, 0], ["Ga", "2a", 0, 0, 0]], "relaxed_in": "r²SCAN", "starting_structure": "a calculated one from the Alexandria database"}, "values": {"plasma_frequency_eV": 2.63, "rms_fermi_velocity_1e5_m_per_s": 2.67, "resistivity_times_mean_free_path_1e-16_ohm_m2": 21.5, "lowest_plasma_frequency_eV": 2.14, "highest_plasma_frequency_eV": 3.41, "resistivity_times_mean_free_path_along_best_axis_1e-16_ohm_m2": 15.3, "resistivity_times_mean_free_path_along_worst_axis_1e-16_ohm_m2": 27.1}, "ground_state": {"method": "r²SCAN", "program": "dft", "energy_above_hull_meV_per_atom": 43, "magnetic_order": "none"}, "notes_on_the_results": {"notes": ["The plasma frequency is 2.14 eV in the ab plane and 3.41 along c, with a root mean square of 2.63. On their own k-mesh, these sums have 0.79 states per eV and atom at the Fermi level.", "The resistivity times λ is 27.1 × 10⁻¹⁶ Ω m² in the ab plane and 15.3 along c, with a harmonic mean of 21.5."]}, "run_times": {"this_property": ["r²SCAN single point with band energies, 9 runs (20 atoms, 108 k-points): from 17 s (bands at 30 k-points) to 2.5 min (bands at 880 k-points) on 16 vCPUs (Intel Xeon), summing to 8.8 min.", "BoltzTraP2, band interpolation and Boltzmann transport, 5 runs (20 atoms, 13 bands): from 3 s (30 irreducible k-points) to 10 s (880 irreducible k-points) on 4 vCPUs, summing to 24 s.", "Together these used 2.4 vCPU-hours."]}}